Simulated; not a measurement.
{"formula": "SrLa2Cu2", "space_group": "P4/mbm", "property": "optical response and colour of a metal", "method": {"name": "r²SCAN", "program": "dft", "known_error": "In our tests on 21 metals, its reflectance near 633 nm missed the measured one by 4 percentage points in the median, but by 19 to 28 in copper, TiN and AuAl₂, and in an earlier test by 38 in VN."}, "notes": ["The spectrum is that of independent particles, without local fields or spin–orbit coupling. The free electrons' damping isn't calculated, but taken as 0.1 eV. The transitions between bands are smeared by 0.1 eV, and their lifetimes, which would smooth peaks and dips, are left out.", "A reflectance is a flat surface's at normal incidence, and the colour is that of its mirror reflection in daylight. They and ε are means over polarisations. The film is free-standing and has that mean ε, and the sunlight is AM1.5G. The sphere is far smaller than the wavelength, and a value for a range is a mean over photon energy. The dip is the lowest clear local minimum from 390 to 750 nm, and its place is only rough.", "r²SCAN puts the filled d bands of Cu too high, so any transitions from them begin too low, in a true metal by some tenths of an eV. r²SCAN misplaces the f levels of La, so the transitions from or to them are unreliable.", "The lowest plasmon is taken as the first energy at which ε₁ rises through zero with an ε₂ under 2, or under 5 if that zero is sharp. The strongest peak of energy loss can lie far higher. Over 8 eV ε₁ often grazes zero, so the plasmon can be many eV wide, and another zero could have counted. Its energy hasn't been tested against measurement."], "values": {"unscreened_plasma_energy_of_free_electrons_eV": 2.8, "least_unscreened_plasma_energy_over_polarisations_eV": 2.61, "polarisation_of_plasmon_and_onset": "along c", "lowest_plasmon_eV": 10.13, "interband_onset_eV": null, "reflectance_percent": {"450 nm": 51, "550 nm": 57, "633 nm": 57, "650 nm": 58}, "permittivity_at_633_nm": {"ε1": -5.9, "ε2": 13}, "dip_in_reflectance": {"wavelength_nm": 390, "reflectance_percent": 35}, "interband_ε2": {"0.5 eV": 81, "0.75 eV": 42, "1 eV": 35, "1.25 eV": 28, "1.5 eV": 24, "2 eV": 13, "3 eV": 5.7, "5 eV": 4.9}, "plasmonic_quality_−ε1/ε2_at_633_nm": 0.44, "colour_CIELAB": {"L*": 80, "a*": -2, "b*": 6, "C*": 6}, "sunlight_absorbed_by_an_opaque_piece_percent": 39, "daylight_through_a_10_nm_film_percent": 36, "width_of_hyperbolic_range_eV": 0.0, "absorption_of_a_small_sphere_in_water_um2_per_um3": {"400 to 700 nm": 30, "700 to 1350 nm": 5.5}, "mean_interband_ε2_from_800_to_2500_nm": 39}, "structure": {"cell": {"a": 8.446, "c": 4.013}, "sites": [["Sr", "2a", 0, 0, 0], ["La", "4h", 0.1529, 0.6529, 0.5], ["Cu", "4g", 0.3845, 0.8845, 0]], "relaxed_in": "r²SCAN", "starting_structure": "a calculated one from the Alexandria database"}, "ground_state": {"method": "r²SCAN", "program": "dft", "energy_above_hull_meV_per_atom": 122, "magnetic_order": "none"}, "notes_on_the_results": {"notes": ["The free electrons' plasma energy is 2.80 eV (2.6 across c and 3.2 along c). The plasmon is given for light polarised along c, where the crystal conducts best. With the transitions between bands, the lowest plasmon lies at 10.13 eV, where that polarisation's ε₁ rises through zero and ε₂, with the free electrons' part, is 0.55.", "Up to 8 eV, the mean ε₂ of the transitions between bands has a local peak of 7.9 at 3.4 eV. For light polarised along c, the ε₂ of the transitions between bands is already over 1 at 0.3 eV, the lowest energy that is looked at, so no onset is given. A clear window, in which it stays under 1 just above the plasmon, is looked for only where the plasmon lies under 5 eV.", "At 633 nm, by axis, ε is −3.9 + 12i across c and −9.8 + 16i along c. Depending on the polarisation, it reflects 53% across c and 65% along c, a contrast of 12 points.", "Between 0.5 and 5 eV, a small sphere of it in water absorbs with its most prominent peak at 3.00 eV, where its cross-section for each volume is 52 μm² per μm³ and ε is −2.0 + 5.4i for the polarisation that absorbs most. By 5 eV that cross-section has risen further, to 92. The sphere's plasmon needs ε₁ near −3.5 and a small ε₂.", "From 3.16 eV to 3.41 eV, ε₁ is negative for one polarisation and positive for another. But to count as hyperbolic it has to be larger in size than ε₂ in both, and no such range is 0.05 eV wide. Within that stretch it comes nearest at 3.32 eV, where ε is 0.17 + 7.0i across c and −0.38 + 8.1i along c."]}, "run_times": {"this_property": ["r²SCAN single point with independent-particle optics (10 atoms, 275 k-points, 207 bands, k·p interpolation between the k-points): 2.8 min on 4 vCPUs (Intel Xeon)."]}}